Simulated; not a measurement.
{"material": "Pm-3m SrMg(100) on Im-3m Mo(100)", "family": "joints between two conductors", "design": {"substrate": "Mo", "film": "SrMg", "fit": 1}, "method": "One abrupt interface between two stoichiometric slabs in vacuum, at 0 K, with the film strained to the substrate. Indices are on the axes of each space group's standard setting. Each crystal was relaxed beforehand in r²SCAN+rVV10 in VASP. The learned potential PET-MAD ranked its faces and endings, and with D3 chose the arrangement, and but for magnetic metals and some other magnets set the film's thinning and inner displacements and each slab's far face, which DFT holds as they are. r²SCAN+rVV10 in our DFT code (PAW, 480 eV, dipole correction) relaxed up to 6 Å on each side of the interface, and the same atoms of each slab alone, for up to three pairs of endings. The values are those of the pair with the highest work of separation less the cost of its two cuts, which is the potential's less what the bare slabs gain in DFT.", "check_against_measurements": {"summary": "The works were compared with published values for 30 pairs. The 6 pairs of solid elements, whose values rest on estimated surface energies, were 0.27 J/m² off (root mean square), but the 24 of a metal on a carbide, nitride or boride, mostly measured as liquid drops and then raised by 28% (the median by which the solid metals' calculated surface energies exceed their liquids' measured surface tensions), were 1.3 J/m² too high on average, and their differences hardly beat predicting none (1.15 against 1.26 J/m²). The work functions of 41 faces, nearly all of elements, were 0.31 eV off, and 0.11 eV too low on average. Works between other compounds, and the distance, are unchecked. About a fifth of the library was added after this comparison: most of its magnets, ordered alloys and semimetals, every crystal of over 24 atoms, and those with Pr, Nd or a noble gas.", "properties": {"work of separation": {"bar": "missed, with an error in a change of 1.18 J/m², against a bar of 0.45 and 1.44 for predicting no change", "least_change_taken_as_resolved": "1.45 J/m²"}, "contact potential": {"bar": "missed, with an error in a change of 0.41 eV, against a bar of 0.30 and 0.82 for predicting no change", "least_change_taken_as_resolved": "0.45 eV"}}}, "warnings": ["Nothing tests how far the two crystals would react in time, or whether this interface could be grown. Other faces, endings or oxygen contents can give very different values."], "substrate": {"formula": "Mo", "space_group": "Im-3m", "lattice_lengths_A": [3.149, 3.149, 3.149], "face": "(100)", "cells_in_the_ending": 1, "outer_planes_before_relaxing": "Mo, Mo at 1.6 Å", "bare_work_function_eV": 4.06}, "film": {"formula": "SrMg", "space_group": "Pm-3m", "lattice_lengths_A": [4.179, 4.179, 4.179], "face": "(100)", "cells_in_the_ending": 1, "outer_planes_before_relaxing": "Mg, Sr at 2.1 Å", "on_the_relaxed_bare_face": "each element's outermost atom lies at a depth of 0.0 Å for Mg and 2.0 Å for Sr", "note": "The lattice lengths are the unstrained crystal's, and the bare levels the strained film's.", "bare_work_function_eV": 3.43}, "fit": "5 cells of SrMg(100) on 9 of Mo(100), with [02-1] along [001], in 89.2 Å² and 102 atoms; the film is strained by +1.1% and +1.1% in the plane and −1.5% along its normal", "values": {"work_of_separation_J_per_m2": 2.54, "shortest_distance_across_A": 2.76, "contact_potential_eV": -0.63}, "standard_errors": {}, "definitions": {"work_of_separation_J_per_m2": "The energy to part the interface into two relaxed slabs, with the film still strained.", "shortest_distance_across_A": "The shortest distance between an atom of the substrate and one of the film.", "contact_potential_eV": "The film's work function less the substrate's, on the bare faces that join."}, "search": ["the learned potential PET-MAD, with D3's dispersion, relaxed 32 placings of 2 pairs of endings, and has a work of separation of 2.56 J/m² for this one", "SrMg ends, before relaxing and in one cell of its face, in Mg, Sr at 2.1 Å"], "other_endings": ["in the same DFT with SrMg ending in Sr, Mg at 2.1 Å, which ranks 1.04 J/m² behind: contact potential −1.26 eV and work of separation 1.51 J/m², with a bare work function of 2.80 eV for SrMg and Sr–Mo nearest across (its joined cell's furthest atom, of Sr, moved 0.47 Å)"], "bonding": "shortest distance across 2.76 Å (Mg–Mo, the film's atom first); contacts within 1.17 times their covalent radii and 0.7 Å of both atoms' shortest: Mg–Mo 28.0 per nm² at 2.76–3.16 Å", "structure": {"cell_A": [[9.446, 0.0, 0.0], [0.0, 9.446, 0.0], [0.0, 0.0, 35.84]], "symbols": "Mo Mo Mo Mo Mo Mo Mo Mo Mo Mo Mo Mo Mo Mo Mo Mo Mo Mo Mo Mo Mo Mo Mo Mo Mo Mo Mo Mo Mo Mo Mo Mo Mo Mo Mo Mo Mo Mo Mo Mo Mo Mo Mo Mo Mo Mo Mo Mo Mo Mo Mo Mo Mo Mo Mo Mo Mo Mo Mo Mo Mo Mo Mo Mo Mo Mo Mo Mo Mo Mo Mo Mo Sr Mg Sr Mg Sr Mg Sr Mg Sr Mg Sr Mg Sr Mg Sr Mg Sr Mg Sr Mg Sr Mg Sr Mg Sr Mg Sr Mg Sr Mg", "substrate_atoms": 72, "positions_from_the_learned_potential_A": [[1.58, 1.58, 6.71], [0.0, 0.0, 8.06], [1.58, 1.58, 9.72], [0.0, 0.0, 11.26], [1.58, 1.57, 12.88], [0.01, 9.44, 14.42], [1.55, 1.55, 16.07], [9.25, 9.24, 17.49], [1.58, 4.73, 6.71], [0.0, 3.15, 8.06], [1.58, 4.72, 9.72], [0.0, 3.15, 11.26], [1.57, 4.72, 12.86], [9.44, 3.14, 14.37], [1.55, 4.71, 16.0], [9.38, 3.06, 17.42], [1.58, 7.88, 6.71], [0.0, 6.3, 8.06], [1.58, 7.87, 9.72], [0.0, 6.3, 11.26], [1.58, 7.87, 12.88], [0.0, 6.29, 14.37], [1.6, 7.85, 16.07], [0.09, 6.25, 17.43], [4.73, 1.58, 6.71], [3.15, 0.0, 8.06], [4.73, 1.58, 9.72], [3.15, 0.0, 11.26], [4.72, 1.57, 12.88], [3.15, 0.0, 14.39], [4.69, 1.6, 16.07], [3.14, 0.01, 17.45], [4.73, 4.73, 6.71], [3.15, 3.15, 8.06], [4.73, 4.72, 9.72], [3.15, 3.15, 11.26], [4.72, 4.73, 12.86], [3.14, 3.14, 14.42], [4.75, 4.74, 16.0], [2.94, 3.34, 17.49], [4.73, 7.88, 6.71], [3.15, 6.3, 8.06], [4.73, 7.87, 9.72], [3.15, 6.3, 11.26], [4.72, 7.88, 12.88], [3.15, 6.32, 14.42], [4.75, 7.9, 16.07], [3.36, 6.12, 17.5], [7.88, 1.58, 6.71], [6.3, 0.0, 8.06], [7.87, 1.58, 9.72], [6.3, 0.0, 11.26], [7.87, 1.57, 12.85], [6.28, 0.01, 14.42], [7.86, 1.6, 15.99], [6.49, 0.22, 17.49], [7.88, 4.73, 6.71], [6.3, 3.15, 8.06], [7.87, 4.72, 9.72], [6.3, 3.15, 11.26], [7.87, 4.72, 12.87], [6.29, 3.16, 14.37], [7.87, 4.72, 16.04], [6.19, 3.2, 17.43], [7.88, 7.88, 6.71], [6.3, 6.3, 8.06], [7.87, 7.87, 9.72], [6.3, 6.3, 11.26], [7.87, 7.87, 12.86], [6.3, 6.31, 14.37], [7.88, 7.85, 16.0], [6.35, 6.4, 17.43], [6.91, 1.88, 29.13], [5.97, 8.5, 27.07], [6.92, 1.89, 25.03], [6.0, 8.43, 22.97], [7.38, 1.76, 20.54], [4.97, 8.15, 19.19], [8.8, 7.55, 29.13], [7.86, 4.72, 27.07], [8.81, 7.56, 25.03], [7.87, 4.72, 22.77], [8.35, 7.69, 20.54], [7.86, 4.72, 19.12], [3.13, 9.44, 29.13], [2.19, 6.61, 27.07], [3.14, 9.45, 25.03], [2.13, 6.58, 22.98], [3.13, 9.43, 21.53], [1.84, 7.63, 19.19], [5.02, 5.66, 29.13], [4.08, 2.83, 27.07], [5.03, 5.67, 25.03], [4.15, 2.86, 22.96], [4.9, 5.21, 20.54], [4.44, 1.83, 19.2], [1.24, 3.77, 29.13], [0.3, 0.94, 27.07], [1.25, 3.78, 25.03], [0.28, 1.02, 22.97], [1.39, 4.26, 20.52], [1.32, 1.32, 19.2]], "relaxed_positions_A": [[1.58, 1.58, 6.71], [0.0, 0.0, 8.06], [1.58, 1.58, 9.72], [0.0, 0.0, 11.26], [1.57, 1.57, 12.86], [0.01, 9.44, 14.4], [1.55, 1.55, 16.01], [9.26, 9.27, 17.47], [1.58, 4.73, 6.71], [0.0, 3.15, 8.06], [1.58, 4.72, 9.72], [0.0, 3.15, 11.26], [1.58, 4.72, 12.84], [9.45, 3.15, 14.37], [1.54, 4.72, 15.96], [9.42, 3.05, 17.42], [1.58, 7.88, 6.71], [0.0, 6.3, 8.06], [1.58, 7.87, 9.72], [0.0, 6.3, 11.26], [1.58, 7.87, 12.86], [-0.0, 6.3, 14.37], [1.6, 7.85, 16.01], [0.09, 6.27, 17.42], [4.73, 1.58, 6.71], [3.15, 0.0, 8.06], [4.73, 1.58, 9.72], [3.15, 0.0, 11.26], [4.72, 1.58, 12.86], [3.15, 0.0, 14.37], [4.7, 1.6, 16.01], [3.15, 0.0, 17.38], [4.73, 4.73, 6.71], [3.15, 3.15, 8.06], [4.73, 4.72, 9.72], [3.15, 3.15, 11.26], [4.72, 4.72, 12.84], [3.14, 3.14, 14.4], [4.75, 4.73, 15.96], [2.97, 3.33, 17.47], [4.73, 7.88, 6.71], [3.15, 6.3, 8.06], [4.73, 7.87, 9.72], [3.15, 6.3, 11.26], [4.73, 7.88, 12.86], [3.16, 6.3, 14.4], [4.75, 7.9, 16.01], [3.33, 6.11, 17.47], [7.88, 1.58, 6.71], [6.3, 0.0, 8.06], [7.87, 1.58, 9.72], [6.3, 0.0, 11.26], [7.87, 1.57, 12.84], [6.29, 0.01, 14.4], [7.87, 1.61, 15.96], [6.48, 0.18, 17.47], [7.88, 4.73, 6.71], [6.3, 3.15, 8.06], [7.87, 4.72, 9.72], [6.3, 3.15, 11.26], [7.87, 4.72, 12.86], [6.3, 3.15, 14.37], [7.87, 4.72, 16.02], [6.2, 3.18, 17.42], [7.88, 7.88, 6.71], [6.3, 6.3, 8.06], [7.87, 7.87, 9.72], [6.3, 6.3, 11.26], [7.87, 7.88, 12.84], [6.3, 6.3, 14.37], [7.87, 7.84, 15.96], [6.33, 6.39, 17.42], [6.92, 1.89, 29.27], [5.98, 8.5, 27.21], [6.92, 1.89, 25.18], [6.06, 8.46, 23.09], [7.44, 1.76, 20.55], [4.9, 8.12, 19.16], [8.81, 7.55, 29.27], [7.87, 4.72, 27.21], [8.81, 7.56, 25.18], [7.87, 4.72, 22.87], [8.3, 7.69, 20.55], [7.87, 4.72, 19.08], [3.14, 9.44, 29.27], [2.2, 6.61, 27.21], [3.15, 9.45, 25.18], [2.16, 6.53, 23.09], [3.15, 9.45, 21.59], [1.82, 7.69, 19.16], [5.03, 5.66, 29.27], [4.09, 2.83, 27.21], [5.04, 5.67, 25.18], [4.13, 2.91, 23.09], [4.91, 5.16, 20.56], [4.48, 1.76, 19.16], [1.25, 3.78, 29.27], [0.31, 0.94, 27.21], [1.26, 3.78, 25.18], [0.24, 0.99, 23.1], [1.39, 4.29, 20.55], [1.39, 1.33, 19.16]], "largest_force_eV_per_A": 0.068}, "run_times": ["structure search with the learned potential PET-MAD and D3 (102 atoms): 174 s on 16 vCPUs (AMD EPYC).", "r²SCAN+rVV10 relaxation of a slab in our DFT code, 3 runs (30 to 102 atoms): 74 to 1,418 s each on 16 vCPUs (AMD EPYC, Intel Xeon).", "r²SCAN+rVV10 single point of a slab in our DFT code, 3 runs (30 to 102 atoms): 58 to 1,204 s each on 16 vCPUs (AMD EPYC).", "r²SCAN+rVV10 relaxation of a slab in our DFT code, 2 runs (72 to 102 atoms): 110 to 650 s each on 16 vCPUs (AMD EPYC).", "r²SCAN+rVV10 single point of a slab in our DFT code, 2 runs (72 to 102 atoms): 210 to 247 s each on 16 vCPUs (AMD EPYC, Intel Xeon)."]}